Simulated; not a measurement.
{"formula": "SrGeO3", "space_group": "Pm-3m", "property": "the elastic constants, and the bulk, shear and Young's moduli", "method": {"name": "small strains, starting from the crystal as relaxed in vdW-DF2", "program": "VASP 6.6.1", "run_in": "vdW-DF2", "as_run": ["VASP strained the relaxed crystal, in vdW-DF2."], "in_general": "The cell is strained slightly along each independent direction, its atoms are relaxed, and the elastic constants are read from the stresses, in the ground state's own method and magnetic order. The moduli are Hill's means for a dense polycrystal at 0 K. They say how a perfect crystal gives at first, and nothing of when it yields or breaks. Our DFT code, VASP or ABINIT gives the forces and stresses, and our own scripts fit the constants to them. Outside our DFT code they also relax the atoms, and they correct VASP's stress for its cutoff."}, "notes": ["VASP strained the relaxed crystal, in vdW-DF2."], "structure": {"cell": {"a": 3.932}, "sites": [["Sr", "1a", 0, 0, 0], ["Ge", "1b", 0.5, 0.5, 0.5], ["O", "3c", 0, 0.5, 0.5]], "relaxed_in": "vdW-DF2", "starting_structure": "a measured one from the Crystallography Open Database"}, "values": {"bulk_modulus_in_GPa": 134, "shear_modulus_in_GPa": 103, "Young's_modulus_in_GPa": 245}, "notes_on_the_results": {"notes": ["Elastic constants in GPa (atoms relaxed under strains of about 2%): C₁₁ = 237, C₁₂ = 82.5, C₄₄ = 124.", "A polycrystal, by Hill's mean: bulk modulus 134 GPa, shear modulus 103 GPa, Young's modulus 245 GPa, Poisson's ratio 0.19."]}, "run_times": {"this_calculation": ["The learned potential PET-OMat, finite-difference Hessian to precondition DFT's relaxation, 2 runs (5 atoms): 1 s each on 4 vCPUs (AMD EPYC).", "VASP, vdW-DF2 relaxation in a fixed cell for the elastic constants, 2 runs (5 atoms, 17×17×17 k-mesh, 1 step): 3.4 to 4.0 min each on 16 vCPUs (AMD EPYC).", "Together these used 2.0 vCPU-hours."]}}